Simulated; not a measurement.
{"formula": "VNiP", "space_group": "P-62m", "property": "magnetic ground state among collinear orders", "method": {"name": "r²SCAN", "program": "dft", "known_error": "On metals of V to Ni other than oxides and halides in our tests, it told rightly whether a magnet has a net moment or is an antiferromagnet in 82 of 96, made strong magnets' net moments 14% too large on average, and gave moments to 13 of 22 that have no magnetic order. Its competing phases and elements may have used any of our builds. Put on one zero, their energies agreed within 0.13 meV per atom in nine of ten, but about one magnetic run in fifty ended in another state."}, "notes": ["The moments are spins alone, and a site's is that within a sphere whose radius is about 0.4 of its atom's shortest bond.", "A label such as P1 counts that element's sites, in the structure's order.", "Plain r²SCAN's moments in the antiferromagnetic metals that we tested were about right where the measured ones are large, but 1 to 2 μB too high where those are about 2 μB or less. Plain r²SCAN also gives moments, small or large, to many metals that have no magnetic order."], "caution": "Some of these results are doubtful; see the notes after them.", "values": {"magnetic_order": "antiferromagnetic", "kind_of_order_is_decided_in_this_method": false, "net_moment_μB_per_formula_unit": 0.0, "site_moments_μB": {"V": [1.31, -1.31, 1.26, -1.26], "P1": [0.07, -0.07]}, "list_of_orders": [{"order": "parallel spins", "energy_meV_per_magnetic_atom": 0}, {"order": "the ground state's order (spins opposed in 2/3 of the V–V pairs at 3.05 Å, all at 3.55 Å, none at 4.19 Å and 2/3 at 5.84 Å)", "energy_meV_per_magnetic_atom": 7.7}, {"order": "spins opposed in none of the V–V pairs at 3.05 Å, half at 3.55 Å, none at 4.19 Å and none at 5.84 Å", "energy_meV_per_magnetic_atom": 13.5}, {"order": "spins opposed in 2/3 of the V–V pairs at 3.05 Å, all at 3.55 Å, 2/3 at 4.19 Å and 2/3 at 5.84 Å", "energy_meV_per_magnetic_atom": 20}]}, "structure": {"cell": {"a": 5.837, "c": 3.576}, "sites": [["V", "3f", 0.4097, 0, 0], ["Ni", "3g", 0.7449, 0, 0.5], ["P", "1a", 0, 0, 0], ["P", "2d", "1/3", "2/3", 0.5]], "relaxed_in": "r²SCAN", "starting_structure": "a calculated one from the Open Quantum Materials Database"}, "ground_state": {"method": "r²SCAN", "program": "dft", "energy_above_hull_meV_per_atom": 18}, "notes_on_the_results": {"notes": ["By their coarse meshes of k-points, the list's energies can be several meV off.", "The crystal lies 18 meV per atom above another structure of this formula, one from the Materials Project in space group Pnma.", "The magnetic order is undecided, since the lowest states are too close to rank with confidence. One of them has a net moment of 1.6 μB per formula unit, and the values are for another. Spins are opposed in 2/3 of the V–V pairs at 3.06 Å and in all at 3.58 Å.", "This is the lowest state found from 11 collinear starts. The list's distances and energies, per V, are from rougher runs with fewer k-points, on the structure relaxed from parallel spins. With the two compared states relaxed and with the full k-points, this state lies 1.9 meV per V below parallel spins. The list leaves out further states, from +24 up.", "In its magnetic order, a distortion shifts atoms by up to 0.03 Å, which is averaged out in the structure that is given."]}}